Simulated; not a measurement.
{"subject": "GaAs with Zn on 6.25% of the Ga sites (1.4×10²¹ cm⁻³)", "series": ["Dopants on 6.25% of the Ga sites of GaAs (1.4×10²¹ cm⁻³)", "Zn on Ga in GaAs"], "host": {"name": "GaAs", "space_group": "F-43m", "conventional_vectors_ang": {"a": [5.668, 0.0, 0.0], "b": [0.0, 5.668, 0.0], "c": [0.0, 0.0, 5.668]}, "about": "Its lattice was relaxed beforehand in our DFT code, with r²SCAN.", "conduction_edge_at": "Γ", "valence_edge_at": "Γ"}, "cell": {"about": "One neutral dopant in a periodic cell with the undoped lattice, so the dopants form an ordered array, all of them substitutional, with no pairs, clusters or compensating defects. It doesn't show whether so much can be dissolved, or how much of it would be active in a real sample. In particular, one neutral dopant can't form a negative DX centre by taking another's electron.", "formula": "Ga15As16Zn", "nearest_dopants_apart_ang": 9.8, "vectors_ang": [[-5.668, 5.668, 5.668], [5.668, -5.668, 5.668], [5.668, 5.668, -5.668]]}, "structure": {"method": "r²SCAN in VASP 6.6.1 (our patched build), on a k-mesh of 3×3×3, through Γ, with our own optimiser. PBEsol first relaxed 6 starts with no symmetry in a cell of 64 atoms: the dopant on its site, with its neighbours moved out or in, with a bond broken in either of two ways, and shaken. r²SCAN then relaxed the lowest few there, each with the symmetry that it nearly had, and the best once more with no symmetry and a bond stretched. The lowest, and up to three others that might be lower at this concentration, were then relaxed in this cell. A form with less symmetry is taken only if it's lower by about 0.03 eV. In r²SCAN, a dopant whose valence differs from the replaced atom's began with a moment, and unless one is given lost it, or was lower without it. A hybrid's own relaxation, which wasn't run, might trap a carrier that this leaves free.", "site": "Ga site, beside 4 As", "point_group": "-43m", "keeps_the_site's_symmetry": true, "dopant's_move_ang": 0.0, "bonds_ang": ["As 2.436", "As 2.436", "As 2.436", "As 2.436"], "the_replaced_atom's_bonds_ang": ["As 2.454", "As 2.454", "As 2.454", "As 2.454"], "atoms_near_the_dopant_ang": ["Zn 0.000 0.000 0.000", "As 1.407 -1.407 -1.407", "As -1.407 1.407 -1.407", "As -1.407 -1.407 1.407", "As 1.407 1.407 1.407", "Ga -0.022 -2.827 2.827", "Ga -0.022 2.827 -2.827", "Ga -2.827 -0.022 2.827", "Ga 2.827 2.827 0.022", "Ga 2.827 0.022 2.827", "Ga -2.827 2.827 -0.022", "Ga 0.022 2.827 2.827", "Ga 0.022 -2.827 -2.827", "Ga 2.827 -0.022 -2.827", "Ga 2.827 -2.827 -0.022", "Ga -2.827 0.022 -2.827", "Ga -2.827 -2.827 0.022"]}, "lattice_strain": {"method": "r²SCAN in VASP 6.6.1 (our patched build): the doped cell's stress, less the undoped cell's and corrected for the plane waves' cutoff and the forces left on its atoms, over the host's stiffness. This is the strain that would free the cell, to first order, averaged over the dopant's orientations. It includes the free carriers' own effect. The bands below are at the undoped lattice, and the gap's further change is the undoped host's under this strain, in r²SCAN.", "known_error": "Against measured lattices, for 17 dopants in Si, Ge, diamond, GaAs, GaSb and two oxides, the median error in the strain over the dopants' density was 0.25 Å³, or 9%, with every sign right, which passed our check. In those oxides, Nb's in SrTiO₃ was 1% too large, and Sn's in In₂O₃ 37% too small. It has no layered host.", "mean_linear_strain_percent": -0.074, "linear_strain_over_the_dopants'_density_ang3": -0.54, "gap's_further_change_eV": 0.018}, "bands": {"method": "Each method is a self-consistent run in VASP 6.6.1 (our patched build) on the structure above, with a Gaussian smearing of 0.08 eV and no spin–orbit coupling. Our own script unfolds its orbitals by projecting them on the host's Bloch states. A doped cell's band edge is where most of the weight of the host's edge state has gone, so the dopant's own states may lie in the gap beyond it. Where the dopant splits degenerate states, an edge or valley is the mean of those that fold onto one k-point of the cell. Changes are from the same cell with no dopant, and an edge's own shift is against the mean potential at the cores of the host's atoms beyond the dopant's neighbours. A share on an atom is that of the weight within all the atoms' spheres. Carriers count as free where over half of their orbital (or 35%, if that gives a whole number of them) lies on the host's few states nearest the edge, or nearly all on its nearest dozen, and the edge itself holds some. Two filled orbitals that share one such state evenly count as one. The plane waves reach 430 eV, with the PAW files As_GW, Ga_d_GW and Zn_GW. The undoped host's Fermi surface for that many carriers comes from fine k-meshes of its primitive cell, in the same method, at 0 K, and gives the rigid bands' values. The unfolded band's shift and slope at 4 pairs of k-points then give the values with the dopant, and those with the same carriers in a uniform background in its place. Those points lie away from the array's Bragg planes, on HSE06's surface for the nearest of 0.5, 1, 2 or 3 carriers in the cell. An ordered array also slows an orbital just by mixing in the host's states that it folds nearby, as a random alloy wouldn't. So the slope is divided by that which the same mixture of up to 14 of the nearest would have in the rigid bands. The Fermi level and the edges keep the array's repulsion between those states, except among nearly level ones, whose mean is taken. The optical mass is ne²/ε₀ωp², with ωp unscreened, so a measured plasma edge lies lower by about √ε∞. It has no enhancement by phonons. None of these functionals has the carriers' dynamical screening, which narrows a real doped crystal's gap, and only the hybrid has part of their exchange. The absorption edge is the lowest vertical transition that the carriers don't block, whether or not it's allowed, with no excitons or band tails. The band that holds no carriers is taken to shift as its edge does. The array folds host states near the valence edge onto each other, and the dopant's self-consistent potential mixes them. The scattering potential is the root-mean-square matrix element between those that first become nearly level, about 0.29 eV from the edge and 0.78 Å⁻¹ apart, times the cell's volume. Where a second band is nearly level at the same wavevector, the mean includes the element with it too, which may be zero by symmetry. In the Born approximation the rate of scattering between them goes as its square. It isn't a mobility, and says nothing of scattering between other states. It's left out where the dopant mixes them strongly with further levels.", "known_error": "The masses missed our check against measured plasma energies: for 10 pairs of host and dopant, HSE06's median error was 32%, and the meta-GGAs' 19 to 34%. In HSE06, Mo in In₂O₃ got no mass, and counts as a miss. P in Ge was within 1%, Sn in In₂O₃ about 10% too light, C in GaAs 45% too heavy, and Nb in SrTiO₃ 65% too light. Two labs' masses for Al in ZnO themselves differ by a factor of 1.8. The rise of the absorption edge, or of the Fermi level over the valence edge, missed our check: for 10 donors in oxides and GaN, HSE06's was always above the measured one, by a median of 0.24 eV, or 82%, and the meta-GGAs' by 0.23 to 0.29 eV. It had the right order in 39 of the 41 pairs of one lab's samples that differ by over 0.05 eV. The gap's narrowing by carriers missed our check: for Si in β-Ga₂O₃ and Zn in GaAs, HSE06 gave only about 12% of that inferred from measurements, and the meta-GGAs about 5%. In our tests on F in ZnO and Al in Si, a cutoff of 620 eV with finer grids moved the meta-GGAs' change of gap, Fermi level and mass by at most 1%. For Al in 54 atoms of Si, a finer k-mesh moved HSE06's by 3%, 1% and under 1%. The array's shape matters. For 147 dopants in two shapes of cell, scaled to one concentration, r²SCAN's change of gap differed by a median of 0.012 eV (28% of it), and for one in ten by over 0.04 eV, or more than its own size. Between two shapes of cell, for 120 donors and acceptors in r²SCAN, the dopant's effect on the Fermi level differed by a median of 0.006 eV (2% of its depth), and for one in ten by over 0.04 eV (9%). Its effect on the mass differed by under 4% of the mass for nine in ten. ", "HSE06, a screened hybrid": {"k_mesh": "2×2×2, shifted off Γ", "spin": "It was run without spin.", "outcome": "Each dopant gives 1 free hole to the host's valence band, or 1.4×10²¹ cm⁻³.", "undoped_gap_eV": 1.3, "gap_change_eV": -0.02, "conduction_edge": {"shift_eV": 0.114, "weight_kept_percent": 97, "on_the_dopant_percent": 1.6}, "valence_edge": {"shift_eV": 0.134, "weight_kept_percent": 98, "on_the_dopant_percent": 2.6}, "next_valleys": [{"band": "conduction", "at": "L", "from_the_edge_when_undoped_eV": 0.414, "change_eV": -0.007}], "free_holes": {"with_the_dopant": {"fermi_level_below_the_valence_edge_eV": 0.339, "fermi_level_below_the_conduction_edge_eV": 1.62, "absorption_edge's_rise_eV": 0.596, "optical_mass_in_electron_masses": 0.423, "unscreened_plasma_energy_eV": 2.11}, "undoped_in_a_uniform_background": {"gap_change_eV": -0.024, "fermi_level_below_the_valence_edge_eV": 0.358, "absorption_edge's_rise_eV": 0.61, "optical_mass_in_electron_masses": 0.424, "unscreened_plasma_energy_eV": 2.11}, "undoped_with_rigid_bands": {"fermi_level_below_the_valence_edge_eV": 0.354, "absorption_edge's_rise_eV": 0.63, "optical_mass_in_electron_masses": 0.423, "unscreened_plasma_energy_eV": 2.11, "states_at_the_fermi_level_per_eV_cm3": 6.2e+21}}, "band_at_the_fermi_surface": {"slope_over_the_undoped_band's": 1.0, "at_each_pair_of_k_points": [1.0, 1.0, 1.0, 1.0], "with_only_the_seven_nearest_put_down_to_the_array": 1.0, "with_the_array's_own_slowing": 0.97, "weight_kept_percent": 91, "on_the_dopant_percent": 3.5, "mostly_in_its_shell": "p", "on_the_replaced_atom_when_undoped_percent": 1.8}, "scattering_potential_for_holes_eV_ang3": 60.0}, "r²SCAN, a meta-GGA": {"k_mesh": "6×6×6, shifted off Γ", "spin": "It was run without spin.", "outcome": "Each dopant gives 1 free hole to the host's valence band, or 1.4×10²¹ cm⁻³.", "gap_change_eV": 0.001, "conduction_edge": {"shift_eV": 0.129, "weight_kept_percent": 97, "on_the_dopant_percent": 1.6}, "valence_edge": {"shift_eV": 0.127, "weight_kept_percent": 97, "on_the_dopant_percent": 3.1}, "next_valleys": [{"band": "conduction", "at": "L", "from_the_edge_when_undoped_eV": 0.411, "change_eV": -0.009}], "free_holes": {"with_the_dopant": {"fermi_level_below_the_valence_edge_eV": 0.328, "fermi_level_below_the_conduction_edge_eV": 1.254, "absorption_edge's_rise_eV": 0.608, "optical_mass_in_electron_masses": 0.434, "unscreened_plasma_energy_eV": 2.09}, "undoped_in_a_uniform_background": {"gap_change_eV": 0.012, "fermi_level_below_the_valence_edge_eV": 0.346, "absorption_edge's_rise_eV": 0.636, "optical_mass_in_electron_masses": 0.434, "unscreened_plasma_energy_eV": 2.09}, "undoped_with_rigid_bands": {"fermi_level_below_the_valence_edge_eV": 0.348, "absorption_edge's_rise_eV": 0.627, "optical_mass_in_electron_masses": 0.43, "unscreened_plasma_energy_eV": 2.1, "states_at_the_fermi_level_per_eV_cm3": 6.4e+21}, "rigid_bands'_change_with_spin_orbit_coupling": {"fermi_level's_depth_eV": 0.102, "optical_mass_percent": 17}}, "band_at_the_fermi_surface": {"slope_over_the_undoped_band's": 0.99, "at_each_pair_of_k_points": [0.99, 0.99, 0.99, 0.99], "with_only_the_seven_nearest_put_down_to_the_array": 0.99, "with_the_array's_own_slowing": 0.95, "weight_kept_percent": 89, "on_the_dopant_percent": 4.2, "mostly_in_its_shell": "p", "on_the_replaced_atom_when_undoped_percent": 1.8}, "scattering_potential_for_holes_eV_ang3": 61.0}, "TASK, a meta-GGA made for band gaps": {"k_mesh": "6×6×6, shifted off Γ", "spin": "It was run without spin.", "outcome": "Each dopant gives 1 free hole to the host's valence band, or 1.4×10²¹ cm⁻³.", "gap_change_eV": 0.002, "conduction_edge": {"shift_eV": 0.151, "weight_kept_percent": 97, "on_the_dopant_percent": 1.3}, "valence_edge": {"shift_eV": 0.149, "weight_kept_percent": 97, "on_the_dopant_percent": 3.2}, "next_valleys": [{"band": "conduction", "at": "L", "from_the_edge_when_undoped_eV": 0.34, "change_eV": -0.014}], "free_holes": {"with_the_dopant": {"fermi_level_below_the_valence_edge_eV": 0.34, "fermi_level_below_the_conduction_edge_eV": 1.88, "absorption_edge's_rise_eV": 0.605, "optical_mass_in_electron_masses": 0.426, "unscreened_plasma_energy_eV": 2.11}, "undoped_in_a_uniform_background": {"gap_change_eV": 0.013, "fermi_level_below_the_valence_edge_eV": 0.362, "absorption_edge's_rise_eV": 0.637, "optical_mass_in_electron_masses": 0.424, "unscreened_plasma_energy_eV": 2.11}, "undoped_with_rigid_bands": {"fermi_level_below_the_valence_edge_eV": 0.364, "absorption_edge's_rise_eV": 0.627, "optical_mass_in_electron_masses": 0.421, "unscreened_plasma_energy_eV": 2.12, "states_at_the_fermi_level_per_eV_cm3": 6.1e+21}}, "band_at_the_fermi_surface": {"slope_over_the_undoped_band's": 0.99, "at_each_pair_of_k_points": [0.99, 0.99, 0.99, 0.99], "with_only_the_seven_nearest_put_down_to_the_array": 0.98, "with_the_array's_own_slowing": 0.95, "weight_kept_percent": 88, "on_the_dopant_percent": 4.4, "mostly_in_its_shell": "p", "on_the_replaced_atom_when_undoped_percent": 1.7}, "scattering_potential_for_holes_eV_ang3": 66.0}, "LAK, a meta-GGA made for gaps and bonding": {"k_mesh": "6×6×6, shifted off Γ", "spin": "It was run without spin.", "outcome": "Each dopant gives 1 free hole to the host's valence band, or 1.4×10²¹ cm⁻³.", "gap_change_eV": -0.02, "conduction_edge": {"shift_eV": 0.121, "weight_kept_percent": 97, "on_the_dopant_percent": 1.4}, "valence_edge": {"shift_eV": 0.141, "weight_kept_percent": 97, "on_the_dopant_percent": 3.4}, "next_valleys": [{"band": "conduction", "at": "L", "from_the_edge_when_undoped_eV": 0.276, "change_eV": -0.003}], "free_holes": {"with_the_dopant": {"fermi_level_below_the_valence_edge_eV": 0.32, "fermi_level_below_the_conduction_edge_eV": 1.705, "absorption_edge's_rise_eV": 0.558, "optical_mass_in_electron_masses": 0.452, "unscreened_plasma_energy_eV": 2.05}, "undoped_in_a_uniform_background": {"gap_change_eV": 0.001, "fermi_level_below_the_valence_edge_eV": 0.34, "absorption_edge's_rise_eV": 0.599, "optical_mass_in_electron_masses": 0.451, "unscreened_plasma_energy_eV": 2.05}, "undoped_with_rigid_bands": {"fermi_level_below_the_valence_edge_eV": 0.342, "absorption_edge's_rise_eV": 0.6, "optical_mass_in_electron_masses": 0.448, "unscreened_plasma_energy_eV": 2.06, "states_at_the_fermi_level_per_eV_cm3": 6.5e+21}}, "band_at_the_fermi_surface": {"slope_over_the_undoped_band's": 0.99, "at_each_pair_of_k_points": [0.99, 0.99, 0.99, 0.99], "with_only_the_seven_nearest_put_down_to_the_array": 0.99, "with_the_array's_own_slowing": 0.95, "weight_kept_percent": 88, "on_the_dopant_percent": 4.7, "mostly_in_its_shell": "p", "on_the_replaced_atom_when_undoped_percent": 1.8}, "scattering_potential_for_holes_eV_ang3": 65.0}, "agreement": "The methods agree on the number of free carriers. At the undoped lattice the gap narrows in HSE06 and LAK, and changes by no more than 0.01 eV in r²SCAN and TASK. Against the rigid bands', the optical mass changes by no more than 8% in HSE06, r²SCAN, TASK and LAK."}, "run_times": ["PBEsol relaxation of a doped cell in VASP, 6 runs (64 atoms): 267 to 347 s each on 8 vCPUs (AMD EPYC).", "r²SCAN relaxation of a doped cell in VASP, 3 runs (64 atoms): 1,389 to 4,270 s each on 32 vCPUs (AMD EPYC).", "r²SCAN relaxation of a doped cell in VASP (32 atoms): 698 s on 8 vCPUs (AMD EPYC).", "r²SCAN bands of the doped cell in VASP (32 atoms): 1,018 s on 16 vCPUs (AMD EPYC).", "r²SCAN stress of the doped cell in VASP (32 atoms): 914 s on 16 vCPUs (AMD EPYC).", "r²SCAN stress of the undoped cell in VASP (32 atoms): 564 s on 16 vCPUs (Intel Xeon).", "r²SCAN bands of the undoped cell in VASP (32 atoms): 640 s on 16 vCPUs (AMD EPYC).", "r²SCAN bands of the undoped cell with carriers in a uniform background in VASP (32 atoms): 507 s on 16 vCPUs (Intel Xeon).", "TASK bands of the doped cell in VASP (32 atoms): 660 s on 16 vCPUs (AMD EPYC).", "TASK bands of the undoped cell in VASP (32 atoms): 875 s on 16 vCPUs (AMD EPYC).", "TASK bands of the undoped cell with carriers in a uniform background in VASP (32 atoms): 579 s on 16 vCPUs (AMD EPYC).", "LAK bands of the doped cell in VASP (32 atoms): 683 s on 16 vCPUs (AMD EPYC).", "LAK bands of the undoped cell in VASP (32 atoms): 730 s on 16 vCPUs (AMD EPYC).", "LAK bands of the undoped cell with carriers in a uniform background in VASP (32 atoms): 689 s on 16 vCPUs (AMD EPYC).", "HSE06 bands of the doped cell in VASP (32 atoms): 1,417 s on 32 vCPUs (AMD EPYC).", "HSE06 bands of the undoped cell in VASP (32 atoms): 1,250 s on 32 vCPUs (AMD EPYC).", "HSE06 bands of the undoped cell with carriers in a uniform background in VASP (32 atoms): 1,615 s on 32 vCPUs (AMD EPYC)."]}